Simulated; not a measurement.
{"formula": "Y3SbS2", "space_group": "P-3m1", "property": "relaxed structure and formation energy", "method": {"name": "r²SCAN", "program": "dft", "known_error": "On compounds other than oxides and halides in our tests, it missed measured formation enthalpies by 0.06 eV per atom and volumes by 1.6% on average. Its competing phases and elements may have used any of our builds. Put on one zero, their energies agreed within 0.13 meV per atom in nine of ten, but about one magnetic run in fifty ended in another state."}, "notes": ["A learned potential took the relaxation's first steps, and DFT finished it. No distortion of lower symmetry was looked for, except any that an order of spins or orbitals brings, so the crystal may be unstable against one.", "The values with spin–orbit coupling rest on a further run, with no atom moved. All the others leave it out.", "The hull is built from a list of measured and predicted phases of these elements, in the same method. Most of those were relaxed by a learned potential and then loosely by DFT, which in a few left the potential's cell as it was.", "In our tests the cohesive energies of 22 transition metals missed by 0.4 eV per atom on average, and a compound carries its elements' errors in proportion.", "The states at the Fermi level are averaged over about 0.1 eV.", "A label such as Y1 counts that element's sites, in the structure's order.", "The formation energy is relative to hcp Y (ferromagnetic in r²SCAN, unlike the real metal; the moments lower that metal by about 40 meV per Y atom), rhombohedral Sb and orthorhombic S₈.", "Our list of phases has no other structure of this formula, so none was compared."], "values": {"formation_energy_eV_per_atom": -1.93, "energy_above_hull_meV_per_atom": 46, "cohesive_energy_eV_per_atom": 5.4, "band_gap_eV": 0.0, "states_at_fermi_level_per_eV_per_atom": 0.34, "unenhanced_sommerfeld_coefficient_mJ_per_K2_per_mol_of_atoms": 0.81, "density_g_per_cm3": 5.26, "volume_Å3_per_atom": 23.82, "magnetic_order": "none", "formation_energy_with_spin_orbit_eV_per_atom": -1.93, "band_gap_with_spin_orbit_eV": 0.0, "states_at_fermi_level_with_spin_orbit_per_eV_per_atom": 0.34, "dimensions_of_bonding": 3, "is_polar": false, "nearest_neighbours_Å": {"Y–S": 2.81, "Y–Sb": 3.02}, "neighbours": {"Y1": "6 S at 2.81 Å [YS₆ octahedron, angles 87 to 93°]", "Y2": "3 S at 2.81 Å and 3 Sb at 3.02 Å", "Sb": "6 Y at 3.02 Å [octahedron, angles 85 to 95°]", "S": "6 Y at 2.81 Å [SY₆ octahedron, angles 87 to 93°]"}, "shortest_distances_of_other_pairs_Å": {"Y–Y": 3.87}, "lowest_mixture_of_other_formulas": [{"formula": "YS", "space_group": "Fm-3m", "share_of_atoms": 0.667, "formation_energy_eV_per_atom": -2.264, "structure_is_from": "the Materials Project"}, {"formula": "YSb", "space_group": "Fm-3m", "share_of_atoms": 0.333, "formation_energy_eV_per_atom": -1.399, "structure_is_from": "the Materials Project"}], "energy_above_that_mixture_meV_per_atom": 46}, "structure": {"cell": {"a": 4.078, "c": 9.925}, "sites": [["Y", "1a", 0, 0, 0], ["Y", "2d", "1/3", "2/3", 0.3093], ["Sb", "1b", 0, 0, 0.5], ["S", "2d", "1/3", "2/3", 0.8455]], "relaxed_in": "r²SCAN", "before_relaxation": {"source": "a calculated one from the Open Quantum Materials Database", "space_group": "P-3m1", "cell": {"a": 4.072, "c": 9.983}, "sites": [["Y", "1a", 0, 0, 0], ["Y", "2d", "1/3", "2/3", 0.3074], ["Sb", "1b", 0, 0, 0.5], ["S", "2d", "1/3", "2/3", 0.8455]]}}, "notes_on_the_results": {"notes": ["Through its 6 S, Y1 shares edges with 12 Y, and corners with 6 Y (Y–S–Y 180°). Through its 3 S, Y2 shares edges with 3 Y, and corners with 9 Y (Y–S–Y 93 to 180°). That count leaves out Sb.", "No lower state came from starting with parallel or opposed spins."]}, "run_times": {"relaxation_and_ground_state": ["The learned potential PET-MAD, first guess at the structure, which DFT may not use (6 atoms): 15 s on 4 vCPUs (AMD EPYC).", "r²SCAN single point, 8 runs: from 5 s (6 atoms, 243 k-points, light settings) to 13 s (12 atoms, 144 k-points, spin-polarised, light settings) on 4 vCPUs (AMD EPYC), summing to 69 s.", "r²SCAN single point, 2 runs (12 atoms, 144 k-points, spin-polarised, light settings): 10 to 11 s each on 16 vCPUs (AMD EPYC).", "r²SCAN relaxation (6 atoms, 243 k-points, 4 steps): 10 s on 4 vCPUs (AMD EPYC).", "r²SCAN single point with band energies (6 atoms, 400 k-points, bands at 206 k-points): 13 s on 4 vCPUs (AMD EPYC).", "r²SCAN single point with density of states (6 atoms, 144 k-points, 1,152-point k-mesh for the density of states): 12 s on 4 vCPUs (AMD EPYC).", "r²SCAN+SOC single point with density of states (6 atoms, 144 k-points, 1,152-point k-mesh for the density of states): 14 s on 16 vCPUs (AMD EPYC).", "Together these used 17 vCPU-minutes."]}}